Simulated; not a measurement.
{"formula": "Mn3Fe5", "space_group": "Pmm2", "property": "magnetic ground state among collinear orders", "method": {"name": "r²SCAN", "program": "dft", "known_error": "On metals of V to Ni other than oxides and halides in our tests, it told rightly whether a magnet has a net moment or is an antiferromagnet in 82 of 96, made strong magnets' net moments 14% too large on average, and gave moments to 13 of 22 that have no magnetic order. Its competing phases and elements may have used any of our builds. Put on one zero, their energies agreed within 0.13 meV per atom in nine of ten, but about one magnetic run in fifty ended in another state."}, "notes": ["The moments are spins alone, and a site's is that within a sphere whose radius is about 0.4 of its atom's shortest bond.", "A label such as Mn1 counts that element's sites, in the structure's order.", "r²SCAN puts the magnetic metals Cr, Fe and Co too low in energy beside many of their compounds, so one that has been made can seem unstable, most of all where that element is among its competing phases.", "Plain r²SCAN's moments in the antiferromagnetic metals that we tested were about right where the measured ones are large, but 1 to 2 μB too high where those are about 2 μB or less. Plain r²SCAN also gives moments, small or large, to many metals that have no magnetic order.", "r²SCAN's large moments on Mn made several metals' volumes over 5% too large in our tests."], "caution": "Some of these results are doubtful; see the notes after them.", "values": {"magnetic_order": "antiferromagnetic", "kind_of_order_is_decided_in_this_method": true, "net_moment_μB_per_formula_unit": 0.0, "site_moments_μB": {"Mn1": [3.37, -3.37], "Mn2": [3.29, -3.29], "Fe1": [2.82, -2.82], "Fe2": [2.72, -2.72], "Fe3": [2.85, -2.85], "Fe4": [2.77, -2.77]}, "list_of_orders": [{"order": "the ground state's order (spins opposed in none of the Fe2–Fe4 pairs at 2.44 Å, none of the Fe3–Fe4 pairs at 2.50 Å, all of the Mn1–Mn2 pairs at 2.53 Å, all of the Fe3–Mn2 pairs at 2.55 Å and none of the Fe2–Mn2 pairs at 2.56 Å)", "energy_meV_per_magnetic_atom": -129}, {"order": "spins opposed in none of the Fe2–Fe4 pairs at 2.44 Å, none of the Fe3–Fe4 pairs at 2.50 Å, all of the Mn1–Mn2 pairs at 2.53 Å, none of the Fe3–Mn2 pairs at 2.55 Å and none of the Fe2–Mn2 pairs at 2.56 Å", "energy_meV_per_magnetic_atom": -98}, {"order": "spins opposed in none of the Fe2–Fe4 pairs at 2.44 Å, none of the Fe3–Fe4 pairs at 2.50 Å, all of the Mn1–Mn2 pairs at 2.53 Å, all of the Fe3–Mn2 pairs at 2.55 Å and all of the Fe2–Mn2 pairs at 2.56 Å", "energy_meV_per_magnetic_atom": -75}, {"order": "parallel spins", "energy_meV_per_magnetic_atom": 0}, {"order": "Fe opposed to Mn (spins opposed in none of the Fe2–Fe4 pairs at 2.44 Å, none of the Fe3–Fe4 pairs at 2.50 Å, none of the Mn1–Mn2 pairs at 2.53 Å, all of the Fe3–Mn2 pairs at 2.55 Å and all of the Fe2–Mn2 pairs at 2.56 Å)", "energy_meV_per_magnetic_atom": 7.1}, {"order": "spins opposed in all of the Fe2–Fe4 pairs at 2.44 Å, none of the Fe3–Fe4 pairs at 2.50 Å, none of the Mn1–Mn2 pairs at 2.53 Å, none of the Fe3–Mn2 pairs at 2.55 Å and all of the Fe2–Mn2 pairs at 2.56 Å", "energy_meV_per_magnetic_atom": 78}]}, "structure": {"cell": {"a": 2.933, "b": 5.928, "c": 5.729}, "sites": [["Mn", "1a", 0, 0, 0], ["Mn", "2h", 0.5, 0.2523, 0.2463], ["Fe", "1a", 0, 0, 0.5155], ["Fe", "1b", 0, 0.5, 0.5081], ["Fe", "1b", 0, 0.5, 0.9871], ["Fe", "2h", 0.5, 0.2571, 0.7388]], "relaxed_in": "r²SCAN", "starting_structure": "a calculated one from the Alexandria database"}, "ground_state": {"method": "r²SCAN", "program": "dft", "energy_above_hull_meV_per_atom": 57}, "notes_on_the_results": {"notes": ["By their coarse meshes of k-points, the list's energies can be several meV off.", "Spins are parallel out to 2.50 Å, and opposed in all of the Mn1–Mn2 pairs at 2.53 Å and in all of the Fe3–Mn2 pairs at 2.55 Å.", "This is the lowest state found from 69 collinear starts. The list's distances and energies, per Mn or Fe atom, are from rougher runs with fewer k-points, on one structure close to the final one. With the two compared states relaxed and with the full k-points, this state lies 24 meV per Mn or Fe atom below the state that parallel spins led to. Some spins of a parallel start turned over by themselves, so there is no relaxed parallel state to compare with. The list leaves out further states, from −37 up."]}}